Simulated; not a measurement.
{"material": "P6₃/mmc MnSb(10-10) on P6₃/mcm Hf₅Al₃N(10-10)", "family": "joints between two conductors", "design": {"substrate": "Hf5Al3N", "film": "MnSb", "fit": 1}, "method": "One abrupt interface between two stoichiometric slabs in vacuum, at 0 K, with the film strained to the substrate. Indices are on the axes of each space group's standard setting. Each crystal was relaxed beforehand in r²SCAN+rVV10 in VASP. The learned potential PET-MAD ranked its faces and endings, and with D3 chose the arrangement, and but for magnetic metals and some other magnets set the film's thinning and inner displacements and each slab's far face, which DFT holds as they are. r²SCAN+rVV10 in our DFT code (PAW, 480 eV, dipole correction) relaxed up to 6 Å on each side of the interface, and the same atoms of each slab alone, for up to three pairs of endings. The values are those of the pair with the highest work of separation less the cost of its two cuts, which is the potential's less what the bare slabs gain in DFT.", "check_against_measurements": {"summary": "The works were compared with published values for 30 pairs. The 6 pairs of solid elements, whose values rest on estimated surface energies, were 0.27 J/m² off (root mean square), but the 24 of a metal on a carbide, nitride or boride, mostly measured as liquid drops and then raised by 28% (the median by which the solid metals' calculated surface energies exceed their liquids' measured surface tensions), were 1.3 J/m² too high on average, and their differences hardly beat predicting none (1.15 against 1.26 J/m²). The work functions of 41 faces, nearly all of elements, were 0.31 eV off, and 0.11 eV too low on average. Works between other compounds, and the distance, are unchecked. About a fifth of the library was added after this comparison: most of its magnets, ordered alloys and semimetals, every crystal of over 24 atoms, and those with Pr, Nd or a noble gas.", "properties": {"work of separation": {"bar": "missed, with an error in a change of 1.18 J/m², against a bar of 0.45 and 1.44 for predicting no change", "least_change_taken_as_resolved": "1.45 J/m²"}, "contact potential": {"bar": "missed, with an error in a change of 0.41 eV, against a bar of 0.30 and 0.82 for predicting no change", "least_change_taken_as_resolved": "0.45 eV"}}}, "warnings": ["r²SCAN often makes a magnetic metal's moments too large, as it may MnSb's.", "Nothing tests how far the two crystals would react in time, or whether this interface could be grown. Other faces, endings or oxygen contents can give very different values."], "caution": "Some of these results are doubtful; see the notes after them.", "substrate": {"formula": "Hf5Al3N", "space_group": "P6_3/mcm", "lattice_lengths_A": [8.031, 8.031, 5.629], "face": "(10-10)", "cells_in_the_ending": 1, "outer_planes_before_relaxing": "Al₂, Hf₂ at 0.5 Å, Hf₂ at 1.2 Å, Hf₂Al₂N₂ at 2.8 Å", "on_the_relaxed_bare_face": "each element's outermost atom lies at a depth of 0.0 Å for Al, 0.6 Å for Hf and 2.9 Å for N", "bare_work_function_eV": 4.72}, "film": {"formula": "MnSb", "space_group": "P6_3/mmc", "lattice_lengths_A": [4.125, 4.125, 5.763], "face": "(10-10)", "cells_in_the_ending": 1, "outer_planes_before_relaxing": "Sb, Mn₂ at 1.2 Å, Sb at 2.4 Å", "on_the_relaxed_bare_face": "each element's outermost atom lies at a depth of 0.0 Å for Sb and 1.3 Å for Mn", "note": "The lattice lengths are the unstrained crystal's, and the bare levels the strained film's.", "bare_work_function_eV": 4.71}, "fit": "2 cells of MnSb(10-10) on 1 of Hf₅Al₃N(10-10), with [0001] along [0001], in 45.2 Å² and 68 atoms; the film is strained by −2.3% and −2.6% in the plane and +2.7% along its normal", "values": {"work_of_separation_J_per_m2": 2.33, "shortest_distance_across_A": 2.65, "contact_potential_eV": -0.01}, "standard_errors": {}, "definitions": {"work_of_separation_J_per_m2": "The energy to part the interface into two relaxed slabs, with the film still strained.", "shortest_distance_across_A": "The shortest distance between an atom of the substrate and one of the film.", "contact_potential_eV": "The film's work function less the substrate's, on the bare faces that join."}, "search": ["the learned potential PET-MAD, with D3's dispersion, relaxed 32 placings, and has a work of separation of 3.05 J/m² for this one", "Hf₅Al₃N ends, before relaxing and in one cell of its face, in Al₂, Hf₂ at 0.5 Å, Hf₂ at 1.2 Å, Hf₂Al₂N₂ at 2.8 Å", "MnSb ends, before relaxing and in one cell of its face, in Sb, Mn₂ at 1.2 Å, Sb at 2.4 Å", "the potential has no spin, and was given V in place of Mn", "in the search, magnetic MnSb kept its bulk's structure throughout"], "other_endings": [], "bonding": "shortest distance across 2.65 Å (Mn–Al, the film's atom first); contacts within 1.17 times their covalent radii and 0.7 Å of both atoms' shortest: Mn–Al 13.3 per nm² at 2.65–2.77 Å, Sb–Al 6.6 per nm² at 2.65–3.04 Å, Sb–Hf 19.9 per nm² at 2.94–3.28 Å, Mn–Hf 4.4 per nm² at 3.19 Å", "magnetism": ["bulk MnSb is ferromagnetic, with 3.8 µB on Mn and 3.7 µB for each formula unit, which came lowest from 6 collinear starts in VASP's r²SCAN before it was relaxed, by 80 meV for each magnetic atom; longer and non-collinear orders weren't tried, and the real crystal's may differ", "in our DFT code's spheres, which differ from VASP's, its magnetic atoms nearest the interface have 3.7 µB on Mn, against 3.9 µB on Mn at the bare face; inside the slab they have 3.7 µB on Mn", "with spins started as in the bulk, the joined cell has 57.4 µB, and its parts 58.1"], "moments_of_the_structures_atoms_bohr_magnetons": [0.0, 0.0, -0.0, -0.0, -0.0, 0.0, 0.0, -0.0, -0.0, 0.0, 0.0, 0.0, -0.0, -0.0, -0.0, -0.0, -0.0, 0.0, -0.0, -0.0, 0.01, 0.01, 0.0, 0.01, -0.0, 0.0, 0.0, 0.01, 0.0, 0.0, -0.03, -0.05, -0.04, -0.04, -0.09, -0.06, -0.21, 3.9, 3.9, -0.16, -0.17, 3.7, 3.7, -0.17, -0.15, 3.7, 3.7, -0.15, -0.17, 3.73, 3.73, -0.07, -0.2, 3.9, 3.9, -0.16, -0.17, 3.71, 3.71, -0.17, -0.17, 3.7, 3.7, -0.18, -0.1, 3.67, 3.67, 0.01], "structure": {"cell_A": [[5.629, 0.0, 0.0], [0.0, 8.031, 0.0], [0.0, 0.0, 40.32]], "symbols": "Al Al Hf Hf Hf Hf Hf Hf Al Al N N Hf Hf Hf Hf Al Al Al Al Hf Hf Hf Hf Hf Hf Al Al N N Hf Hf Hf Hf Al Al Sb Mn Mn Sb Sb Mn Mn Sb Sb Mn Mn Sb Sb Mn Mn Sb Sb Mn Mn Sb Sb Mn Mn Sb Sb Mn Mn Sb Sb Mn Mn Sb", "substrate_atoms": 36, "positions_from_the_learned_potential_A": [[4.22, 5.57, 6.52], [1.41, 2.46, 6.51], [0.0, 0.0, 7.09], [2.82, 0.0, 7.09], [1.41, 4.93, 7.9], [4.22, 3.1, 7.9], [4.22, 5.83, 9.41], [1.41, 2.2, 9.41], [4.22, 0.77, 9.43], [1.41, 7.26, 9.43], [0.0, 4.01, 9.44], [2.82, 4.01, 9.44], [4.22, 3.11, 11.01], [1.41, 4.92, 11.01], [0.0, 0.0, 11.74], [2.81, 0.0, 11.74], [1.41, 2.39, 12.23], [4.22, 5.64, 12.23], [4.22, 1.62, 13.57], [1.41, 6.41, 13.57], [0.0, 4.02, 14.06], [2.81, 4.02, 14.06], [1.41, 0.91, 14.8], [4.22, 7.13, 14.75], [4.23, 1.87, 16.47], [1.4, 6.16, 16.37], [4.22, 4.82, 16.35], [1.41, 3.23, 16.4], [0.01, 8.01, 16.36], [2.8, 8.02, 16.35], [4.21, 7.19, 17.78], [1.4, 0.86, 17.9], [5.61, 4.14, 18.68], [2.84, 4.14, 18.68], [4.23, 6.08, 20.25], [4.23, 1.52, 19.44], [4.23, 0.18, 33.81], [2.82, 2.19, 32.58], [0.0, 2.19, 32.58], [1.41, 4.2, 31.36], [4.23, 2.19, 30.14], [2.82, 4.2, 28.91], [0.0, 4.2, 28.91], [1.41, 2.19, 27.69], [4.23, 0.18, 26.47], [2.82, 2.19, 25.24], [0.0, 2.19, 25.24], [1.41, 4.2, 24.02], [4.23, 2.19, 22.8], [2.82, 0.18, 21.57], [0.0, 0.18, 21.57], [1.41, 2.19, 20.35], [4.23, 4.2, 33.81], [2.82, 6.21, 32.58], [0.0, 6.21, 32.58], [1.41, 0.18, 31.36], [4.23, 6.21, 30.14], [2.82, 0.18, 28.91], [0.0, 0.18, 28.91], [1.41, 6.21, 27.69], [4.23, 4.2, 26.47], [2.82, 6.21, 25.24], [0.0, 6.21, 25.24], [1.41, 0.18, 24.02], [4.23, 6.21, 22.8], [2.82, 4.2, 21.57], [0.0, 4.2, 21.57], [1.41, 6.21, 20.35]], "relaxed_positions_A": [[4.22, 5.57, 6.52], [1.41, 2.46, 6.51], [0.0, 0.0, 7.09], [2.82, 0.0, 7.09], [1.41, 4.93, 7.9], [4.22, 3.1, 7.9], [4.22, 5.83, 9.41], [1.41, 2.2, 9.41], [4.22, 0.77, 9.43], [1.41, 7.26, 9.43], [0.0, 4.01, 9.44], [2.82, 4.01, 9.44], [4.22, 3.11, 11.01], [1.41, 4.92, 11.01], [0.0, 0.0, 11.74], [2.81, 0.0, 11.74], [1.41, 2.39, 12.23], [4.22, 5.64, 12.23], [4.22, 1.62, 13.57], [1.41, 6.41, 13.57], [0.0, 4.02, 14.06], [2.81, 4.02, 14.06], [1.41, 0.89, 14.79], [4.22, 7.13, 14.79], [4.22, 1.84, 16.43], [1.41, 6.18, 16.38], [4.22, 4.8, 16.36], [1.41, 3.23, 16.35], [0.01, 8.02, 16.38], [2.81, 8.02, 16.38], [4.22, 7.15, 17.9], [1.41, 0.91, 17.88], [5.61, 3.97, 18.62], [2.84, 3.98, 18.62], [4.22, 5.77, 20.33], [4.22, 1.55, 19.32], [4.23, 0.01, 33.82], [2.82, 2.02, 32.6], [0.01, 2.02, 32.6], [1.41, 4.03, 31.38], [4.23, 2.02, 30.15], [2.82, 4.03, 28.93], [0.01, 4.03, 28.93], [1.41, 2.02, 27.71], [4.23, 0.01, 26.48], [2.81, 1.97, 25.26], [0.02, 1.97, 25.26], [1.41, 4.03, 24.11], [4.23, 1.9, 22.89], [2.87, -0.0, 21.18], [-0.05, -0.0, 21.18], [1.41, 2.22, 20.52], [4.23, 4.03, 33.82], [2.82, 6.03, 32.6], [0.01, 6.03, 32.6], [1.41, 0.01, 31.38], [4.23, 6.03, 30.15], [2.82, 0.01, 28.93], [0.01, 0.01, 28.93], [1.41, 6.03, 27.71], [4.23, 4.03, 26.48], [2.8, 6.07, 25.3], [0.03, 6.07, 25.3], [1.41, 0.01, 23.85], [4.23, 6.18, 22.95], [2.87, 4.04, 21.82], [-0.04, 4.04, 21.82], [1.41, 6.43, 19.41]], "largest_force_eV_per_A": 0.059}, "notes_on_the_results": {"warnings": ["The joined cell has rearranged, moving an atom of Al in Hf₅Al₃N by 3.1 Å, and another search could end elsewhere.", "The crystals have begun to react or mix, and the values include that. These atoms have lost at least half of their shortest bonds to their own crystal, and are bonded to the other: 1 Al of Hf₅Al₃N (from Hf to Mn) and 1 Sb of MnSb (from Mn to Hf)."]}, "run_times": ["structure search with the learned potential PET-MAD and D3 (68 atoms): 170 s on 16 vCPUs (AMD EPYC).", "r²SCAN+rVV10 relaxation of a slab in our DFT code, 3 runs (32 to 68 atoms): 77 to 837 s each on 16 vCPUs (AMD EPYC).", "r²SCAN+rVV10 single point of a slab in our DFT code, 3 runs (32 to 68 atoms): 49 to 455 s each on 16 vCPUs (AMD EPYC, Intel Xeon)."]}